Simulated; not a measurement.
{"formula": "NdMnSbO", "space_group": "P4/nmm", "property": "lattice thermal conductivity", "of": {"temperature_K": 300}, "method": {"name": "the phonons' Boltzmann equation with three-phonon, four-phonon and isotope scattering but none by spins, and wave-like tunnelling between branches, on forces from r²SCAN", "program": "Our DFT code, phono3py 4.13 and FourPhonon 1.3, with our own scripts for the force constants", "known_error": "In our test of r²SCAN near 300 K on 44 crystals that are bonded in three dimensions, it lay typically 13% above single crystals' measured values and 50% above polycrystals', and one in ten was off by a factor of 2. None of those was a metal or a magnet, or held hydrogen."}, "notes": ["The crystal is taken as perfectly ordered, and any mixing of its elements on one kind of site, as in a solid solution, would usually lower the conductivity, and greatly if their masses differ widely.", "The conductivity is a mean over directions, for the perfect lattice as it is at 0 K, whether or not that survives to this temperature.", "The force constants were fitted to the forces in 90 randomly displaced supercells, with Born charges found by perturbation theory in our DFT code with PBEsol+U, on the crystal as relaxed in that, with a U of 3.9 eV on Mn.", "The forces are those of the antiferromagnetic state that was calculated, at 0 K. Heat that the spins carry is left out, and so is their scattering of phonons. That scattering would lower the lattice's part, above all where the spins are disordered. In our test at 300 K, MnF₂, MnO and MnTe, and NiO and Fe₂O₃ with a U, came out at 0.7 to 1.4 times their measured conductivities, but Cr₂O₃ at 3.4 times.", "The strongest bonds set the cubic forces' share, which says little of a loosely held atom.", "The carriers' medians are weighted by the heat that each mode carries, and that of the free path needn't be the product of the other two. These medians follow whichever modes still carry the heat, so more scattering can raise them.", "The carriers' speed along a direction is only its part that way, and the figures that name no direction are of the mean.", "Branches are counted from the lowest at each wavevector.", "The phonons' mesh has 1,183 wavevectors, and a listed mode's share of the heat is that of all its equivalent wavevectors together. The modes nearest Γ also stand for the longer waves that the mesh misses, so their shares, and those of the lowest frequencies, depend on the mesh.", "Tunnelling between branches is in the conductivity, and is left out of the shares of the heat and of the medians.", "The grains' walls are taken to scatter every phonon. The values by axis within one grain include tunnelling.", "The 4f levels of Nd, which scatter phonons and hold heat in a real crystal, are left out.", "The heat capacity and the diffusivity too are the vibrations' alone.", "Wavevectors q are in the reciprocal axes of the conventional cell.", "Our tests of these vibrations against measurement had no crystal with a partly filled 4f shell in the core.", "The values leave out spin–orbit coupling.", "The remaining notes are on the crystal's structure and ground state.", "Nd is calculated as trivalent, with its 4f electrons held in the core, so their moment and levels are left out. Its PAW file is pslibrary's, regenerated with an added f projector that was set by agreement with VASP.", "The ground state's values with spin–orbit coupling are our DFT code's without it, plus the changes that VASP finds in r²SCAN, since our DFT code can't add it with our PAW files that hold 4f electrons in the core.", "r²SCAN can choose the wrong magnetic order, or give one to a crystal that really has none."], "caution": "Some of these results are doubtful; see the notes after them.", "structure": {"origin_choice": 2, "cell": {"a": 4.184, "c": 9.563}, "sites": [["Nd", "2c", 0.25, 0.25, 0.3837], ["Mn", "2a", 0.75, 0.25, 0], ["Sb", "2c", 0.25, 0.25, 0.8185], ["O", "2b", 0.75, 0.25, 0.5]], "relaxed_in": "r²SCAN", "starting_structure": "a calculated one from the Materials Project"}, "values": {"conductivity_W_per_m_K": 6.2, "conductivity_by_axis_W_per_m_K": {"a": 7.7, "b": 7.7, "c": 3.1}, "isotopically_pure_conductivity_W_per_m_K": 6.2, "conductivity_in_100_nm_grains_W_per_m_K": 4.2, "conductivity_by_axis_within_one_100_nm_grain_W_per_m_K": {"a": 5.4, "b": 5.4, "c": 1.6}, "frequency_below_which_heat_is_carried_in_100_nm_grains_cm-1": {"50%": 75, "90%": 341}, "percent_of_heat_by_the_lowest_three_branches_in_100_nm_grains": 45, "lattice_thermal_diffusivity_mm2_per_s": 3.4, "isochoric_heat_capacity_MJ_per_m3_K": 1.8, "heat_carriers": {"median_free_path_nm": 25, "median_speed_km_per_s": 2.0, "median_lifetime_ps": 13, "percent_of_heat_capacity_that_carries_half_the_heat": 3.1}, "heat_carriers_along_the_best_direction": {"median_speed_km_per_s": 1.4, "median_lifetime_ps": 11, "percent_of_heat_capacity_that_carries_half_the_heat": 2.9}, "heat_carriers_along_the_worst_direction": {"median_speed_km_per_s": 1.6, "median_lifetime_ps": 41, "percent_of_heat_capacity_that_carries_half_the_heat": 0.3}, "frequency_below_which_heat_is_carried_cm-1": {"50%": 55, "90%": 200}, "percent_of_heat_by_frequency_cm-1": {"0 to 50": 45, "50 to 100": 35, "100 to 150": 5, "150 to 200": 5, "200 to 250": 1, "250 to 300": 0, "300 to 350": 3, "350 to 400": 4, "over 400": 2}, "percent_of_heat_by_branch": {"1": 18, "2": 16, "3": 25, "4": 6, "5": 7, "6": 5, "7 to 24": 23}, "modes_that_carry_the_most_heat": [{"branch": 3, "at": "q = (1/13, 0, 0)", "equivalent_wavevectors": 4, "frequency_cm-1": 27, "speed_km_per_s": 4.3, "lifetime_ps": 110, "percent_of_heat": 5.4}, {"branch": 1, "at": "q = (1/13, 0, 1/7)", "equivalent_wavevectors": 8, "frequency_cm-1": 17, "speed_km_per_s": 2.1, "lifetime_ps": 170, "percent_of_heat": 3.2}, {"branch": 3, "at": "q = (0, 0, 1/7)", "equivalent_wavevectors": 2, "frequency_cm-1": 18, "speed_km_per_s": 3.5, "lifetime_ps": 190, "percent_of_heat": 2.4}, {"branch": 2, "at": "q = (1/13, 1/13, 0)", "equivalent_wavevectors": 4, "frequency_cm-1": 22, "speed_km_per_s": 2.5, "lifetime_ps": 150, "percent_of_heat": 2.2}, {"branch": 2, "at": "q = (1/13, 0, 0)", "equivalent_wavevectors": 4, "frequency_cm-1": 16, "speed_km_per_s": 2.5, "lifetime_ps": 100, "percent_of_heat": 1.8}, {"branch": 3, "at": "q = (1/13, 0, 1/7)", "equivalent_wavevectors": 8, "frequency_cm-1": 32, "speed_km_per_s": 4.0, "lifetime_ps": 24, "percent_of_heat": 1.7}, {"branch": 2, "at": "q = (1/13, 0, 1/7)", "equivalent_wavevectors": 8, "frequency_cm-1": 19, "speed_km_per_s": 2.4, "lifetime_ps": 54, "percent_of_heat": 1.4}, {"branch": 2, "at": "q = (1/13, 1/13, 1/7)", "equivalent_wavevectors": 8, "frequency_cm-1": 25, "speed_km_per_s": 2.4, "lifetime_ps": 58, "percent_of_heat": 1.3}], "heat_capacity_weighted_anharmonic_linewidth_percent_of_frequency": 1.1, "cubic_forces_at_classical_thermal_displacements_percent_of_harmonic": 18, "four_phonon_percent_of_heat_carrying_phonons_scattering": 8, "tunnelling_percent_of_conductivity": 1}, "ground_state": {"method": "r²SCAN", "program": "our DFT code", "energy_above_hull_meV_per_atom": 0, "magnetic_order_without_4f_moments": "antiferromagnetic"}, "notes_on_the_results": {"notes": ["The conductivity would be 10% higher without four-phonon scattering, and 5% lower in the relaxation-time approximation.", "Our own correction for the longest sound waves, which phono3py's mesh samples poorly, gives 9% of the conductivity.", "By the fitted force constants, the lowest optical mode at Γ is 57 cm⁻¹, moving the atoms mostly perpendicular to c, with 49% of its kinetic energy on Nd, 29% on Sb and 19% on Mn; and the lowest mode of the waves that double the cell, at Z, is 35 cm⁻¹, moving the atoms mostly perpendicular to c, with 85% of its kinetic energy on Nd. Under 40 cm⁻¹ the fit can be off by tens of cm⁻¹, and can hide a weak instability. A mode can be low because its atoms are heavy, so these shares needn't show which atom is held most loosely.", "A separate calculation of its harmonic spectrum, by frozen waves, found no imaginary mode at its own wavevectors.", "The remaining notes are on the crystal's structure and ground state.", "Without a U, the gap in r²SCAN of a compound with moments on an open d shell can be several times too narrow."]}, "run_times": {"this_property": ["Drawing of randomly displaced supercells: 1 s on 4 vCPUs (AMD EPYC).", "Our DFT code, r²SCAN single point, 94 runs (spin-polarised): from 11 s (32 atoms, 2×2×2 k-mesh) to 65 s (40 atoms, 3×3×3 k-mesh) on 16 vCPUs, summing to 32 min.", "Our DFT code, PBEsol+U single point, 2 runs (8 atoms, spin-polarised): 15 s (64 k-points) and 29 s (256 k-points) on 4 vCPUs (AMD EPYC).", "Our DFT code, PBEsol+U relaxation (8 atoms, 100 k-points, spin-polarised, 7 steps): 69 s on 4 vCPUs (AMD EPYC).", "Our DFT code, PBEsol+U single point with band energies, 2 runs (8 atoms, 256 k-points, spin-polarised): 29 s (bands at 13 k-points) and 56 s (bands at 91 k-points) on 4 vCPUs (AMD EPYC).", "Our DFT code, PBEsol+U DFPT permittivity and Born charges with their ground state (8 atoms, 128 k-points, 128-point k-mesh for the field's response in a reduced basis, 1,344-point k-mesh for the sum of the electric susceptibility, spin-polarised): 2.6 min on 16 vCPUs (AMD EPYC).", "phono3py and FourPhonon, phonon Boltzmann transport with three-phonon scattering and randomly sampled four-phonon processes, after a fit of force constants to given forces (8 atoms, 1,183 three-phonon q-points): 4.4 min on 16 vCPUs (AMD EPYC).", "Together these used 11 vCPU-hours."]}}